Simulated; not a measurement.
{"fragment": "O3", "formula": "O3", "covered_by": "(EtCp)*, 2 in the cell, or 1.2 a nm²", "abbreviations": {"EtCp": "ethylcyclopentadienyl, C7H9"}, "face": "Ir(111)", "about": "Part of a network of reactions for the thermal atomic layer deposition of Ir on itself. The slab was cut from the crystal at rev-vdW-DF2's lattice (a = 3.859 Å), and is 11.1 Å thick, with its lowest 67% of atoms held. In rev-vdW-DF2's tests of this slab with Cl, CO and an adatom, a finer k-mesh than the energies' moved an energy of adsorption by up to 0.02 eV (1.0%), a wider cell (where the site was the same) by 0.05 eV (2.3%), and more held layers by 0.06 eV (2.9%), where the percentages are of those energies' mean size.", "method": "Plane-wave PAW DFT in our DFT code. rev-vdW-DF2 made the structures and vibrations, from starts that learned potentials proposed, and r²SCAN+rVV10, optB88-vdW and RPBE are single points on those structures. optB88-vdW is close kin to rev-vdW-DF2, so their agreement shows little. RPBE has no dispersion, so it binds large fragments too weakly, to the slab and to each other. A star marks what is adsorbed. Energies are electronic, with no zero-point energy unless they say so. PET-MAD ran with D3 dispersion. The slab is Ir150, with its lowest 100 atoms held, in a cell of 1.61 nm² by 27.5 Å, with a dipole correction. Its k-mesh is 2×2 shifted for structures and 3×3 shifted for energies, which are extrapolated from a Gaussian smearing of 0.2 eV. Each energy had a search for lower electronic states. rev-vdW-DF2's also tested for a magnet, and the other methods have spin only where it found one. In a bond or a structure the slab's atoms are marked (s) and the layer's (l), and z is from the slab's highest atom under the layer alone. Atoms count as bonded within 1.22 times the sum of their covalent radii plus 0.1 Å, and hollows of different stacking aren't told apart. Wavenumbers are with the slab held still, so by the reduced mass the stretch of a bond to one of its atoms is too low, by up to about half where that atom is much the lighter. The layer is held still too, so the stretch of a heavy atom's bond to one of its light atoms can be several times too low. The layer's copies are spectators, and whatever the equation names is added to them. Every structure has that same count, which stay whole on the slab but are arranged anew, and its energy is taken against the layer alone, as its own search arranged it, which needn't be the lowest way. What is added can squeeze the spectators into the rest of a small cell, which can cost more than on a wide face at this coverage. Only a metal atom that is added, bare or in a complex, may bond to spectators, and not if one of its ligands is their like. Any other bond to one counts as another species, and so as another step. Whether such a layer would form, or last at a process's temperature, isn't tested here.", "the_layer_alone_in_rev-vdW-DF2": {"copies_by_their_bonds": {"C to 1 Ir (×5)": 2}}, "known_errors": ["Against 9 binding energies of H, O and small molecules on Ru, Rh and Ir, derived from measurements, the mean absolute error was 0.33 eV (29% of the mean size) in rev-vdW-DF2, 0.49 (43%) in r²SCAN+rVV10, 0.33 (29%) in optB88-vdW and 0.29 (25%) in RPBE. In rev-vdW-DF2, all of them were too strong. RPBE's error is mostly that of NH₃ and two alkanes, which it binds too weakly or not at all. In rev-vdW-DF2, 7 differences between them of over 0.2 eV (0.61 on average) were 25% off, and 100% had the right sign. So rev-vdW-DF2 missed our pass mark (0.2 eV and 25%, with differences under 50% off and 85% right in sign). Trends between faces are barely tested. No measured case had a halogen, a precursor or a large ligand, or was on Mo or a compound.", "That check is of clean faces. Among spectators only two values were checked, water's binding among O on Ru and CO's barrier to burning among O on Rh (with 0.44 of a layer, against the measured 0.5), and the mean absolute error was 0.18 eV (20% of the mean size) in rev-vdW-DF2, 0.33 (37%) in r²SCAN+rVV10, 0.18 (21%) in optB88-vdW and 0.27 (30%) in RPBE. These are too few for a pass.", "A lower arrangement may exist. A fragment that is no step's reactant has seldom had such a start.", "Of 161 random states and tops on covered faces, a search twice as long from another seed found one lower by over 0.1 eV for 29 (18%), by 1.12 eV at most, and only a higher one for 25. It found one for 1 of the 2 that had none.", "In 14 random cases with no spin in the narrower cells, VASP's r²SCAN+rVV10 gave the saddles' heights over their two ends within 0.008 eV of this program's on average (1.0% of their mean size), and 0.04 eV at worst."], "search": "The learned potential PET-MAD relaxed 56 starts, and then 32 changes to the lowest. The starts brought the free molecule down onto the layer or into a hole in it, or took its poses from the clean face, so a lower form may lie behind a barrier. Some were set aside, as it broke up (25 starts). Another learned potential relaxed the lowest again. DFT relaxed 4 of the proposed structures.", "reaction": "O3(g) → O3*", "its_energy_eV": {"covered": {"rev-vdW-DF2": -2.96, "r²SCAN+rVV10": -3.39, "optB88-vdW": -3.08, "RPBE": -1.92, "range": "1.47 eV, 52% of their mean size (0.43 eV without RPBE)", "signs": "agree"}}, "entrance": "PET-MAD pressed the molecule through the layer onto the slab and lifted it off in several ways, and DFT relaxed only the highest point of the lowest one or two, with the height of its centre held and springs that keep its bonds from stretching far, which can raise it. A point whose layer then moved by over 0.8 Å is passed over, so the easiest way in may be lower. It lay 5.5 Å from the slab, and at -0.57 eV against the free molecule in rev-vdW-DF2. So no clear barrier over the gas was seen, but the potential may hide one further in.", "in_rev-vdW-DF2": {"bonded": "O to 1 Ir (×2)", "bonds_to_the_slab_Å": {"O1–Ir(s)": [2.0], "O3–Ir(s)": [2.0]}, "own_bonds_Å": {"O1–O2": 1.44, "O2–O3": 1.45}, "bader_charge_e": -0.91, "bader_charges_e": {"O1": -0.42, "O2": -0.06, "O3": -0.43}, "work_function_eV": {"the_layer_alone": 4.25, "with_it": 4.46}, "wavenumbers_cm-1": "75 148 189 205 297 418 500 552 741", "to_the_nearest_spectators_Å": ["O3–H(l) 2.46", "O1–H(l) 2.66"], "structure_Å": "O1 0.00 0.00 1.83; O2 -0.05 -1.39 2.21; O3 1.19 -2.03 1.83; Ir(s) -0.06 0.22 -0.15; Ir(s) 1.35 -2.17 -0.16; H(l) 1.20 -4.45 2.29; H(l) 1.01 2.38 2.48"}, "notes": ["So that value says nothing of the layer's effect, and isn't given."], "doubts": ["Some of these results are doubtful; see the notes after them."], "notes_on_the_results": {"doubts": ["In rev-vdW-DF2 3 of 4 starts of O3* didn't stay as they were. The lowest of those became O2* + O*, 1.90 eV below the given state, which may be short-lived.", "On PET-MAD 25 of 56 starts of O3* broke up, so it may split where it reaches the slab, as most of those starts put it in a ready hole in the layer. Its state is only the lowest that stayed whole."]}, "run_times": ["a search for a fragment's layers with the learned potential PET-MAD (262 atoms): 4,219 s on 16 vCPUs (AMD EPYC).", "anneals by molecular dynamics, and relaxations with a learned potential, and not DFT (182 atoms): 118 s on one shared H100.", "relaxations with a learned potential, and not DFT, 2 runs (182 to 185 atoms): 2 to 3 s each on one shared H100.", "rev-vdW-DF2 relaxation of a slab in our DFT code, 9 runs (182 to 185 atoms): 279 to 2,135 s each on 16 vCPUs (AMD EPYC, Intel Xeon).", "a run of our DFT code that needed more memory, 5 runs (182 to 185 atoms): 237 to 1,032 s each on 16 vCPUs (AMD EPYC, Intel Xeon).", "rev-vdW-DF2 single point on a slab in our DFT code, with a search for lower electronic states, 5 runs (182 to 185 atoms): 706 to 3,239 s each on 32 vCPUs (AMD EPYC, Intel Xeon).", "a search for a fragment's poses with the learned potential PET-MAD (153 atoms): 1,527 s on 16 vCPUs (Intel Xeon).", "a search for a fragment's poses among spectators with the learned potential PET-MAD (185 atoms): 1,935 s on 16 vCPUs (Intel Xeon).", "r²SCAN+rVV10 single point on a slab in our DFT code, with a search for lower electronic states, 3 runs (182 to 185 atoms): 803 to 2,169 s each on 16 vCPUs (AMD EPYC, Intel Xeon).", "optB88-vdW single point on a slab in our DFT code, with a search for lower electronic states, 3 runs (182 to 185 atoms): 249 to 929 s each on 16 vCPUs (AMD EPYC, Intel Xeon).", "RPBE single point on a slab in our DFT code, with a search for lower electronic states, 3 runs (182 to 185 atoms): 271 to 694 s each on 16 vCPUs (AMD EPYC, Intel Xeon).", "rev-vdW-DF2 single point on a slab in our DFT code, with a search for lower electronic states, 2 runs (182 atoms): 252 to 318 s each on 16 vCPUs (Intel Xeon).", "rev-vdW-DF2 force constants of an adsorbate by finite differences in our DFT code (185 atoms): 1,797 s on 16 vCPUs (Intel Xeon).", "rev-vdW-DF2 relaxation with a molecule's height held in our DFT code, with the learned potential PET-MAD choosing the steps, 2 runs (185 atoms): 403 to 884 s each on 16 vCPUs (AMD EPYC).", "r²SCAN+rVV10 single point on a slab in our DFT code, with a search for lower electronic states (185 atoms): 1,782 s on 32 vCPUs (Intel Xeon).", "optB88-vdW single point on a slab in our DFT code, with a search for lower electronic states (185 atoms): 680 s on 32 vCPUs (AMD EPYC).", "RPBE single point on a slab in our DFT code, with a search for lower electronic states (185 atoms): 892 s on 32 vCPUs (AMD EPYC)."]}